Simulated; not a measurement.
{"formula": "Ti3In", "space_group": "I4/mmm", "property": "magnetic ground state among collinear orders", "method": {"name": "r²SCAN", "program": "dft", "known_error": "On metals with no moment on V to Ni or in an f shell in our tests, it told rightly whether a magnet has a net moment or is an antiferromagnet in 4 of 7, gave moments to 7 of 18 that have no magnetic order, and made weak magnets' moments several times too large. Its competing phases and elements may have used any of our builds. Put on one zero, their energies agreed within 0.13 meV per atom in nine of ten, but about one magnetic run in fifty ended in another state."}, "notes": ["The moments are spins alone, and a site's is that within a sphere whose radius is about 0.4 of its atom's shortest bond.", "A label such as Ti1 counts that element's sites, in the structure's order.", "r²SCAN can give a metal moments that are too large, or that the real one lacks, and can choose the wrong order."], "caution": "Some of these results are doubtful; see the notes after them.", "structure": {"cell": {"a": 4.066, "c": 8.83}, "sites": [["Ti", "2a", 0, 0, 0], ["Ti", "4d", 0, 0.5, 0.25], ["In", "2b", 0, 0, 0.5]], "relaxed_in": "r²SCAN", "starting_structure": "a calculated one from the Open Quantum Materials Database"}, "values": {"magnetic_order": "antiferromagnetic", "kind_of_order_is_decided_in_this_method": true, "net_moment_μB_per_formula_unit": 0.0, "site_moments_μB": {"Ti1": [0.79, -0.79], "Ti2": [0.63, -0.63]}, "list_of_orders": [{"order": "the ground state's order (spins opposed in half of the Ti2–Ti2 pairs at 2.88 Å and 3/4 of the Ti1–Ti2 pairs at 3.00 Å)", "energy_meV_per_magnetic_atom": -9.4}, {"order": "spins opposed in none of the Ti2–Ti2 pairs at 2.88 Å and all of the Ti1–Ti2 pairs at 3.00 Å", "energy_meV_per_magnetic_atom": 0}, {"order": "spins opposed in half of the Ti2–Ti2 pairs at 2.88 Å (0.5 μB on only 2/3 of the Ti)", "energy_meV_per_magnetic_atom": 14.1}, {"order": "spins opposed in all of the Ti2–Ti2 pairs at 2.88 Å (0.2 μB on only 2/3 of the Ti)", "energy_meV_per_magnetic_atom": 16.0}]}, "ground_state": {"method": "r²SCAN", "program": "dft", "energy_above_hull_meV_per_atom": 0}, "notes_on_the_results": {"notes": ["By their coarse meshes of k-points, the list's energies can be several meV off.", "Spins are opposed in half of the Ti2–Ti2 pairs at 2.88 Å and in 3/4 of the Ti1–Ti2 pairs at 3.00 Å. The spins form alternating (101) layers, 0.9 to 1.8 Å apart.", "This is the lowest state found from ten collinear starts. The list's distances and energies, per Ti, are from rougher runs with fewer k-points, on the structure relaxed from parallel spins. With the two compared states relaxed and with the full k-points, this state lies 12.3 meV per Ti below the state that parallel spins led to. Some spins of a parallel start turned over by themselves, so there is no relaxed parallel state to compare with. The list leaves out the state without moments, which lies at +16.4.", "In its magnetic order, a distortion strains the crystal by up to 1.5% and shifts atoms by up to 0.02 Å, which is averaged out in the structure that is given."]}}